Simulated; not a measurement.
{"formula": "Pb2YSbO6", "space_group": "C2/m", "property": "effective masses", "method": {"name": "r²SCAN without spin–orbit coupling or phonons, as the bare bands' conductivity masses, averaged over each edge's carriers at 300 K", "program": "The DFT code and BoltzTraP2 26.3.1", "known_error": "Without spin–orbit coupling, masses in compounds of Tl, Pb, Bi, Po or At can be far off, and in our tests on two lead chalcogenides were about four times the measured ones or more."}, "notes": ["A carrier's mass is the harmonic mean over directions.", "The distance to the next band is the least at one k-point, among the states within 0.1 eV of the edge.", "Spin–orbit coupling on its heavy atoms can change the masses markedly.", "Coordinates of k are in the reciprocal axes of the conventional cell.", "The remaining notes are on the crystal's structure and ground state.", "A real form can lie above another if it is made at high pressure or temperature. DFT can also misrank two forms, as r²SCAN puts rutile above anatase, and hcp Co above bcc.", "The gap in r²SCAN is typically 20 to 30% too narrow, by our tests.", "With spin–orbit coupling a gap in r²SCAN is usually too narrow, so it needn't be nearer the real one than the gap without."], "structure": {"cell": {"a": 10.034, "b": 5.853, "c": 5.955, "beta": 124.88}, "sites": [["Pb", "4i", 0.2452, 0, 0.7221], ["Y", "2a", 0, 0, 0], ["Sb", "2d", 0, 0.5, 0.5], ["O", "4i", 0.267, 0, 0.1945], ["O", "8j", 0.0478, 0.2604, 0.3161]], "relaxed_in": "r²SCAN", "starting_structure": "a calculated one from the Materials Project"}, "values": {"electron_mass_mₑ": 0.38, "electron_masses_by_direction_mₑ": {"normal to the bc plane": 0.25, "along b": 0.43, "along c": 0.66}, "electron_density_of_states_mass_mₑ": 0.41, "effective_density_of_conduction_states_at_300_K_per_cm3": 6.5e+18, "conduction_bottom_at": "zone-boundary point k = (1, 0, 0)", "distance_to_the_next_conduction_band_eV": 1.24, "hole_mass_mₑ": 1.5, "hole_masses_by_direction_mₑ": {"along b": 0.96, "at 12° from a": 1.4, "at 12° from the normal to the ab plane": 3.2}, "hole_density_of_states_mass_mₑ": 2.5, "effective_density_of_valence_states_at_300_K_per_cm3": 9.7e+19, "valence_top_at": "zone-boundary point k = (0.5, 0.5, −0.5)", "distance_to_the_next_valence_band_eV": 0.34}, "ground_state": {"method": "r²SCAN", "program": "dft", "energy_above_hull_meV_per_atom": 21, "magnetic_order": "none"}, "notes_on_the_results": {"notes": ["The remaining notes are on the crystal's structure and ground state.", "Another structure of this formula, a measured one (COD 4338415) in space group C2/c, lies 9 meV per atom below the crystal."]}, "run_times": {"this_property": ["r²SCAN single point with band energies (10 atoms, 4×4×4 k-mesh, bands at 100 k-points): 12 s on 4 vCPUs (AMD EPYC).", "r²SCAN single point with band energies, 4 runs (10 atoms, 4×4×4 k-mesh): from 7 s (bands at 262 k-points) to 10 s (bands at 320 k-points) on 16 vCPUs, summing to 35 s.", "BoltzTraP2, band interpolation and Boltzmann transport (10 atoms, 3 bands, 598 irreducible k-points): 10 s on 4 vCPUs (AMD EPYC).", "Together these used 11 vCPU-minutes."]}}